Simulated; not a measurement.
{"formula": "La2VIr4Si3", "space_group": "P-4m2", "property": "Mössbauer parameters", "of": {"nucleus": "193Ir"}, "method": {"name": "r²SCAN", "program": "dft", "known_error": "These runs use the DFT code's usual PAW data, as the ground state did."}, "notes": ["The hyperfine field rests on the calculated magnetic order, leaves out its orbital and dipolar parts, which can be as large, and isn't given as a value. It has hardly been tested at this nucleus, and may be several times off.", "Spin–orbit coupling is left out, which can move the gradients at and beside Ir. In our tests it moved some heavy elements' by next to nothing, and Bi's in Bi₂Se₃ by over half.", "The gradients are those of the magnetic state, whose order, uneven filling of the orbitals or slight distortion can give a site a gradient or an asymmetry that the structure's symmetry forbids.", "A range runs over a site's atoms, which the magnetic state makes differ.", "The remaining notes are on the crystal's structure and ground state.", "r²SCAN can give a metal moments that are too large, or that the real one lacks, and can choose the wrong order."], "caution": "The crystal's structure or ground state is in some doubt; see the notes after the results.", "structure": {"cell": {"a": 4.166, "c": 10.227}, "sites": [["La", "2g", 0, 0.5, 0.2486], ["V", "1a", 0, 0, 0], ["Ir", "1c", 0.5, 0.5, 0.5], ["Ir", "1d", 0, 0, 0.5], ["Ir", "2g", 0, 0.5, 0.8676], ["Si", "1b", 0.5, 0.5, 0], ["Si", "2g", 0, 0.5, 0.624]], "relaxed_in": "r²SCAN", "starting_structure": "a guess, made by putting other elements into another crystal's structure, and relaxing or resizing it with learned potentials"}, "values": {"sites": {"Ir1": {"isomer_shift_mm_per_s": 0.08, "quadrupole_splitting_mm_per_s": {"from": 1.76, "to": 1.86}, "Vzz_1e21_V_per_m2": {"from": 11.4, "to": 12.1}, "asymmetry": {"from": 0.04, "to": 0.05}, "Vzz_axis": "along c", "contact_hyperfine_field_T": null}, "Ir2": {"isomer_shift_mm_per_s": 0.01, "quadrupole_splitting_mm_per_s": 1.35, "Vzz_1e21_V_per_m2": 8.73, "asymmetry": 0.01, "Vzz_axis": "along c", "contact_hyperfine_field_T": null}, "Ir3": {"isomer_shift_mm_per_s": {"from": 1.51, "to": 1.59}, "quadrupole_splitting_mm_per_s": {"from": 4.95, "to": 5.63}, "Vzz_1e21_V_per_m2": {"from": 31.9, "to": 36.1}, "asymmetry": {"from": 0.21, "to": 0.3}, "Vzz_axis": "at right angles to c", "contact_hyperfine_field_T": null}}, "mean_isomer_shift_mm_per_s": 0.8}, "ground_state": {"method": "r²SCAN", "program": "dft", "energy_above_hull_meV_per_atom": 12, "magnetic_order": "antiferromagnetic"}, "notes_on_the_results": {"notes": ["The parameters are for atoms at rest. Velocities are for the γ ray of 73 keV. The splitting has the sign of eQVzz, for the ground level's tabulated quadrupole moment Q of +751 mb (Stone, IAEA, INDC(NDS)-0833, 2021). A site's number counts its element's sites in the structure's order.", "At Ir1 the calculation gives a contact hyperfine field of size 0.0 to 0.7 T.", "At Ir2 the calculation gives a contact hyperfine field of size 0.4 T.", "At Ir3 the calculation gives a contact hyperfine field of size 0.0 to 42.1 T.", "By Löwdin's projections in the DFT code, Ir1's d orbitals hold 8.08 electrons, and dxy + dx²−y² − (dxz + dyz)/2 − dz² is −0.21, with z along the axis of Vzz; Ir2's d orbitals hold 8.07 electrons, and dxy + dx²−y² − (dxz + dyz)/2 − dz² is −0.20, with z along the axis of Vzz; Ir3's d orbitals hold 8.06 electrons, and dxy + dx²−y² − (dxz + dyz)/2 − dz² is +0.01, with z along the axis of Vzz. These counts move charge from anions to cations, so they compare only between sites with like neighbours, and to about 0.03 electron. A positive imbalance makes Vzz more positive, but uneven p orbitals, which aren't counted, often outweigh it.", "The isomer shift is against Ir metal, from the density at the nucleus by a straight line that is fitted to the measured shifts of 7 sites. So few sites make the known error itself unsure, and five of them are complex ions, which we calculated in salts of our own choice.", "The remaining notes are on the crystal's structure and ground state.", "In its magnetic order, a distortion shifts atoms by up to 0.02 Å, which is averaged out in the structure that is given."]}, "run_times": {"this_property": ["r²SCAN single point with electric field gradients (40 atoms, 144 k-points, spin-polarised): 14 min on 16 vCPUs (Intel Xeon).", "r²SCAN single point with electric field gradients on a coarser k-mesh as a check (40 atoms, 90 k-points, spin-polarised): 6.7 min on 16 vCPUs (Intel Xeon).", "r²SCAN single point (40 atoms, 216 k-points, spin-polarised): 9.7 min on 16 vCPUs (AMD EPYC).", "Together these used 8.0 vCPU-hours."]}}